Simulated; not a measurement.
{"formula": "La2WC3", "space_group": "Cmce", "property": "spin–orbit splittings at the band edges", "method": {"name": "r²SCAN with spin–orbit coupling", "program": "dft", "known_error": "In our tests on 11 semiconductors with no atom heavier than tellurium, r²SCAN's split-off energies were typically 5% under the measured ones (in Carrier and Wei, arXiv:cond-mat/0403409), while its gaps are usually too narrow, and its spin splittings have had only one test against measurement (Sakano et al., arXiv:1205.3005)."}, "notes": ["The bands, and so the gap, were made self-consistent with spin–orbit coupling, with no atom moved.", "The crystal has an inversion, which with time reversal keeps every level twofold, so no band's spins are split.", "Coordinates of k are in the reciprocal axes of the conventional cell.", "The remaining notes are on the crystal's structure and ground state.", "In an intermetallic compound, boride, carbide or silicide of a transition metal, the gap in r²SCAN can be too wide as well as too narrow."], "values": {"r²SCAN_gap_without_the_coupling_eV": 0.29, "r²SCAN_gap_with_the_coupling_eV": 0.3, "valence_top_at": "Γ", "conduction_bottom_at": "zone-boundary point k = (0, 1, 0)", "valence_spin_splitting_meV": 0, "valence_spin_splitting_coefficient_α_eV_Å": 0, "conduction_spin_splitting_meV": 0, "conduction_spin_splitting_coefficient_α_eV_Å": 0}, "structure": {"cell": {"a": 5.956, "b": 11.509, "c": 12.801}, "sites": [["La", "8f", 0, 0.0476, 0.1469], ["La", "8f", 0, 0.1384, 0.5784], ["W", "8f", 0, 0.2501, 0.8383], ["C", "8e", 0.25, 0.3003, 0.25], ["C", "8f", 0, 0.0821, 0.369], ["C", "8f", 0, 0.1555, 0.963]], "relaxed_in": "r²SCAN", "starting_structure": "a calculated one from the Alexandria database"}, "ground_state": {"method": "r²SCAN", "program": "dft", "energy_above_hull_meV_per_atom": 0, "magnetic_order": "none"}, "notes_on_the_results": {"notes": ["Without the coupling, neither edge is a threefold level that lies clear of the other bands, so no split-off energy is given."]}, "run_times": {"this_property": ["r²SCAN+SOC single point with band energies (24 atoms, 48 k-points, with a search for the band edges over many further k-points): 60 s on 16 vCPUs (Intel Xeon)."]}}